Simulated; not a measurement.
{"formula": "BiGa2OF7", "space_group": "Imm2", "property": "Raman spectrum", "method": {"name": "harmonic modes at Γ, from force constants, Born charges and Raman tensors by perturbation theory in r²SCAN, with Placzek's formula for a powder's areas at 532 nm and 300 K, off resonance", "program": "The DFT code, with our own scripts for the modes, their symmetries and their areas", "known_error": "In our tests on 40 insulators, half of 110 measured Raman lines were met within 1.4%, and nine in ten within 7%; the line of largest area was the one that is measured strongest in 8 of 10 crystals (whose spectra we took from memory), and no efficiency was set against a measured one."}, "notes": ["Strongest means of largest area. Widths aren't calculated, and a narrow line may stand taller.", "Only a few kinds of bond are examined in naming a mode's motion, so it may also stretch others.", "The vibrations are calculated without spin–orbit coupling, which can shift them with such heavy atoms.", "Stability away from Γ wasn't calculated.", "The remaining notes are on the crystal's structure and ground state.", "With spin–orbit coupling a gap in r²SCAN is usually too narrow, so it needn't be nearer the real one than the gap without."], "caution": "Some of these results are doubtful; see the notes after them.", "structure": {"cell": {"a": 5.9, "b": 7.218, "c": 7.317}, "sites": [["Bi", "2a", 0, 0, 0], ["Ga", "4c", 0.2466, 0, 0.4572], ["O", "2a", 0, 0, 0.2912], ["F", "2a", 0, 0, 0.6398], ["F", "2b", 0, 0.5, 0.1263], ["F", "2b", 0, 0.5, 0.7893], ["F", "8e", 0.2498, 0.2396, 0.9799]], "relaxed_in": "r²SCAN", "starting_structure": "a calculated one, made by putting other elements into a structure from the Materials Project or the Crystallography Open Database and relaxing it with the learned potential PET-OMat"}, "values": {"lines_allowed_by_symmetry": 30, "strongest_line_cm-1": 354, "strongest_line_percent_of_area": 27, "strongest_line_efficiency_1e-9_per_cm_per_sr": 41, "total_efficiency_1e-9_per_cm_per_sr": 150, "lines": [{"frequency_cm-1": 28, "symmetry": "B2", "area_percent_of_strongest": null, "kinetic_energy_and_motion": "F 93%"}, {"frequency_cm-1": 79, "symmetry": "B1", "area_percent_of_strongest": 14, "kinetic_energy_and_motion": "F 70%, Ga 28%"}, {"frequency_cm-1": 96, "symmetry": "B2", "area_percent_of_strongest": 7, "kinetic_energy_and_motion": "F 59%, Bi 34%"}, {"frequency_cm-1": 103, "symmetry": "B1", "area_percent_of_strongest": 5, "kinetic_energy_and_motion": "Bi 44%, Ga 42%"}, {"frequency_cm-1": 138, "symmetry": "A2", "area_percent_of_strongest": 2, "kinetic_energy_and_motion": "F 79%, Ga 21%"}, {"frequency_cm-1": 138, "symmetry": "A1", "area_percent_of_strongest": 40, "kinetic_energy_and_motion": "F 53%, Bi 43%"}, {"frequency_cm-1": 160, "symmetry": "A2", "area_percent_of_strongest": "<1", "kinetic_energy_and_motion": "F 69%, Ga 31%"}, {"frequency_cm-1": 186, "symmetry": "B1", "area_percent_of_strongest": 2, "kinetic_energy_and_motion": "Ga 64%, F 33%"}, {"frequency_cm-1": 187, "symmetry": "B2", "area_percent_of_strongest": 2, "kinetic_energy_and_motion": "F 79%"}, {"frequency_cm-1": 203, "symmetry": "A1", "area_percent_of_strongest": 66, "kinetic_energy_and_motion": "F 57%, Ga 31%"}, {"frequency_cm-1": 217, "symmetry": "B2", "area_percent_of_strongest": 11, "kinetic_energy_and_motion": "F 71%, O 24%"}, {"frequency_cm-1": 235, "symmetry": "B1", "area_percent_of_strongest": 2, "kinetic_energy_and_motion": "F 80%"}, {"frequency_cm-1": 267, "symmetry": "A1", "area_percent_of_strongest": 22, "kinetic_energy_and_motion": "F 83%, Ga 16%"}, {"frequency_cm-1": 280, "symmetry": "B1", "area_percent_of_strongest": 1, "kinetic_energy_and_motion": "F 99%; stretches Ga–F"}, {"frequency_cm-1": 282, "symmetry": "A2", "area_percent_of_strongest": 7, "kinetic_energy_and_motion": "F 70%, Ga 30%"}, {"frequency_cm-1": 284, "symmetry": "B2", "area_percent_of_strongest": 4, "kinetic_energy_and_motion": "F 73%, O 23%"}, {"frequency_cm-1": 302, "symmetry": "B1", "area_percent_of_strongest": 8, "kinetic_energy_and_motion": "F 92%; stretches Ga–F"}, {"frequency_cm-1": 306, "symmetry": "B2", "area_percent_of_strongest": 5, "kinetic_energy_and_motion": "F 71%, Ga 22%"}, {"frequency_cm-1": 328, "symmetry": "A1", "area_percent_of_strongest": 15, "kinetic_energy_and_motion": "F 87%"}, {"frequency_cm-1": 352, "symmetry": "B2", "area_percent_of_strongest": 14, "kinetic_energy_and_motion": "F 48%, O 29%, Ga 19%"}, {"frequency_cm-1": 354, "symmetry": "A1", "area_percent_of_strongest": 100, "kinetic_energy_and_motion": "Ga 62%, F 35%"}, {"frequency_cm-1": 380, "symmetry": "B1", "area_percent_of_strongest": 1, "kinetic_energy_and_motion": "F 84%; stretches Ga–F"}, {"frequency_cm-1": 418, "symmetry": "A1", "area_percent_of_strongest": 10, "kinetic_energy_and_motion": "F 65%, Ga 34%; stretches Ga–F"}, {"frequency_cm-1": 450, "symmetry": "A1", "area_percent_of_strongest": 1, "kinetic_energy_and_motion": "F 84%; stretches Ga–F"}, {"frequency_cm-1": 451, "symmetry": "B2", "area_percent_of_strongest": 2, "kinetic_energy_and_motion": "F 79%, Ga 18%; stretches Ga–F"}, {"frequency_cm-1": 466, "symmetry": "B1", "area_percent_of_strongest": 5, "kinetic_energy_and_motion": "F 84%; stretches Ga–F"}, {"frequency_cm-1": 489, "symmetry": "A2", "area_percent_of_strongest": 8, "kinetic_energy_and_motion": "F 83%, Ga 17%; stretches Ga–F"}, {"frequency_cm-1": 504, "symmetry": "A1", "area_percent_of_strongest": 21, "kinetic_energy_and_motion": "F 87%; stretches Ga–F"}, {"frequency_cm-1": 574, "symmetry": "B1", "area_percent_of_strongest": "<1", "kinetic_energy_and_motion": "O 76%, F 20%; stretches Ga–O"}, {"frequency_cm-1": 676, "symmetry": "A1", "area_percent_of_strongest": "<1", "kinetic_energy_and_motion": "O 75%, F 23%; stretches Ga–O"}], "optical_modes_by_where_symmetry_allows_them": {"Raman": "4A2", "Raman and infrared": "9A1 + 9B1 + 8B2"}, "mean_electronic_permittivity": 2.6}, "ground_state": {"method": "r²SCAN", "program": "dft", "energy_above_hull_meV_per_atom": 66, "magnetic_order": "none"}, "notes_on_the_results": {"notes": ["Its lines under 50 cm⁻¹ aren't counted among the strongest, in the shares or in the efficiencies. They lie close to the laser's own line, and their areas go nearly as the inverse square of an unsure frequency. As calculated, and in percent of the strongest line above 50 cm⁻¹, the area is 26 at 28 cm⁻¹.", "The line at 203 cm⁻¹ is 66% as strong as the strongest, so the calculation's error could make them change places.", "In the vibration at 354 cm⁻¹, with the largest move of an atom taken as 0.1 Å, the first-order changes of length include −0.06 to +0.11 Å for Ga–F (1.89 to 1.98 Å long, and changing most at 1.98), +0.04 Å for Ga–O (1.89 Å long), +0.06 Å for Bi–O (2.13 Å long) and −0.08 to +0.03 Å for Bi–F (2.28 to 2.64 Å long, and changing most at 2.64).", "For the three strongest lines above 50 cm⁻¹, the sites with at least 15% of the kinetic energy are: Ga (62%) and F4 (17%) in the A1 line at 354 cm⁻¹; F4 (35%) and Ga (31%) in the A1 line at 203 cm⁻¹; F4 (50%) and Bi (43%) in the A1 line at 138 cm⁻¹. An element's sites are numbered in the structure's order.", "Polar modes are given at their transverse frequencies, with only the Raman area that is scattered within about 15 cm⁻¹ of those. Their longitudinal and oblique waves scatter at other frequencies, up to 717 cm⁻¹, and are left out of the lines, the total and the shares.", "The remaining notes are on the crystal's structure and ground state.", "Without spin–orbit coupling, a wide gap in r²SCAN of an oxide of Bi is typically within about 10% of the measured edge of absorption."]}, "run_times": {"this_property": ["r²SCAN DFPT Γ-point phonons, permittivity and Born charges with their ground state (11 atoms, 4×4×4 k-mesh, further k-points of its own for the field's response): 53 s on 16 vCPUs (Intel Xeon).", "r²SCAN DFPT Raman tensors and χ⁽²⁾ with their ground state (11 atoms, 3×3×3 k-mesh, 5×5×5 k-mesh for the density and further k-points of its own for the field's response): 51 s on 16 vCPUs (Intel Xeon).", "Together these used 28 vCPU-minutes."]}}